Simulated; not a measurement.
{"material": "amorphous Si₈₀B₂₀ oxynitride with 50% N", "nominal_atomic_percent": {"B": 7.94, "N": 30.16, "O": 30.16, "Si": 31.75}, "how_its_cells_were_made": "The learned potential PET-MAD-S 1.6 cooled 6 melts of about 99 atoms (starting temperature 3900 to 4400 K) at 110 to 120 K/ps, with its pressure corrected to DFT's, to 45% of their starting temperature, and then to 300 K in a few ps. VASP, in r²SCAN+rVV10 without spin, then relaxed each glass's atoms and volume at 0 K. Springs kept the hot anions from pairing. So fast a quench leaves more disorder than a real glass has, and the composition may really crystallise or unmix.", "caution": "Some of these results are doubtful; see the notes after them.", "cell": "Number 4 of 6. One cell's values scatter about the glass's.", "atoms_in_the_cell": {"B": 8, "N": 30, "O": 29, "Si": 31}, "structure": {"method": "A learned potential's quench, last relaxed in r²SCAN+rVV10 by our DFT code.", "cubic_cell_side_angstrom": 10.428, "positions_angstrom": {"B": [[9.07, 5.95, 5.63], [4.69, 0.91, 7.65], [1.02, 8.13, 3.06], [3.9, 9.68, 6.22], [7.75, 6.87, 7.69], [0.62, 8.55, 10.1], [2.72, 9.86, 2.46], [4.87, 3.1, 3.6]], "N": [[10.25, 1.86, 5.28], [6.96, 6.52, 8.69], [3.6, 8.6, 5.35], [1.32, 4.46, 3.94], [8.87, 1.81, 9.85], [0.33, 7.13, 10.42], [9.98, 5.28, 2.16], [4.41, 0.5, 9.04], [1.62, 3.03, 1.7], [5.24, 2.77, 4.98], [10.38, 9.69, 0.39], [0.91, 8.57, 6.64], [7.32, 5.89, 3.1], [10.1, 6.69, 4.99], [1.39, 9.47, 2.91], [2.43, 5.45, 8.9], [0.36, 4.07, 9.89], [7.58, 1.64, 5.81], [5.12, 5.22, 9.61], [6.78, 3.93, 7.28], [2.14, 6.23, 6.08], [9.49, 3.08, 7.55], [2.44, 0.57, 1.6], [3.89, 9.14, 2.77], [1.98, 7.17, 3.57], [2.27, 5.38, 0.94], [4.94, 0.25, 6.39], [8.61, 6.98, 6.68], [8.69, 4.61, 5.18], [3.28, 3.09, 10.01]], "O": [[4.07, 4.5, 6.99], [8.32, 7.29, 1.02], [9.1, 9.56, 5.63], [4.29, 2.23, 2.69], [6.96, 10.39, 9.65], [10.14, 1.31, 1.96], [6.67, 8.63, 2.7], [6.05, 2.47, 9.99], [4.75, 2.3, 7.7], [5.16, 8.37, 9.51], [5.32, 10.29, 1.08], [5.84, 0.34, 3.86], [10.18, 7.87, 2.63], [10.02, 10.26, 8.27], [2.96, 9.56, 7.29], [4.75, 6.81, 3.56], [3.7, 7.19, 7.59], [1.43, 1.04, 7.35], [8.48, 3.19, 2.95], [8.52, 0.52, 3.62], [2.2, 1.9, 4.04], [1.0, 1.49, 9.83], [8.04, 4.33, 9.6], [7.41, 1.35, 1.51], [5.09, 4.33, 3.08], [5.85, 6.88, 0.98], [5.82, 5.36, 5.39], [1.53, 8.9, 9.15], [1.5, 3.34, 6.3]], "Si": [[7.05, 7.21, 2.01], [1.27, 6.04, 4.68], [5.49, 9.76, 2.62], [5.67, 6.87, 9.81], [3.08, 5.7, 7.36], [1.18, 5.66, 10.01], [6.67, 4.73, 8.8], [5.39, 4.01, 6.22], [3.48, 4.81, 10.11], [0.73, 0.06, 1.7], [1.57, 2.87, 10.42], [2.56, 7.91, 6.57], [5.4, 9.9, 9.94], [2.7, 1.98, 2.48], [9.81, 6.86, 1.43], [0.43, 2.23, 6.87], [3.57, 7.87, 3.85], [7.29, 1.42, 10.33], [4.54, 2.17, 9.37], [1.19, 2.93, 4.74], [8.17, 3.26, 6.38], [8.65, 1.64, 2.49], [9.33, 3.38, 9.25], [1.23, 4.61, 2.19], [10.06, 0.56, 9.7], [8.68, 4.76, 3.35], [5.77, 5.6, 3.82], [5.92, 1.19, 5.25], [1.23, 9.85, 7.76], [8.94, 0.72, 5.16], [9.85, 8.14, 5.98]]}}, "density": {"method": "The volume that VASP's r²SCAN+rVV10 gave after the learned potential's quench.", "known_error": "It was 4% from the measured density (root mean square) in 45 oxide glasses and dense films.", "g_per_cm3": 2.7}, "thermal_conductivity": {"method": "Calculated by the harmonic theory of Allen and Feldman, in r²SCAN+rVV10 without spin, by our plane-wave PAW DFT code. That relaxed the cell's atoms again at its volume, to 0.003 eV/Å, and found its force constants by perturbation theory, at 500 eV and Γ. They were interpolated to 4×4×4 wavevectors, with the long-ranged forces of the Born charges. A mode's diffusivity sums its couplings to the others by the heat flux, and we gave that sum's delta function a Gaussian's standard deviation of 1.9 meV, which is four spacings of the lower half of the modes. The modes have Bose–Einstein statistics, and the structure is frozen at every temperature. Anharmonicity, the long free paths of sound waves, any electrons' heat and a film's interfaces are left out.", "known_error": "It usually reads low, and it failed its check on films. For about 55 bulk oxide glasses at room temperature, it gave a median 0.8 of the measured value, and 0.65 to 1.1 for eight in ten. About a quarter of those were measured as diffusivities, which we multiplied by our own heat capacities. For 19 oxide and nitride films the median was 0.8 too, but that range was 0.5 to 1.6, and it predicted the changes between one laboratory's films no better than assuming none. In–Zn and In–Ga–Zn oxides read 0.45 to 0.75, and no oxide of Hf or Zr could be checked. Other temperatures are nearly unchecked, and the cold values can be much lower still, as Si₃N₄'s was at 100 K.", "cautions": ["Some of these results are doubtful; see the notes after them."], "at_300_k_w_per_m_k": 1.16, "along_x_y_and_z_at_300_k_w_per_m_k": [1.06, 1.31, 1.12], "by_temperature_w_per_m_k": {"100 K": 0.443, "150 K": 0.699, "200 K": 0.898, "250 K": 1.05, "300 K": 1.16, "400 K": 1.32, "500 K": 1.42, "600 K": 1.49}, "notes_on_the_results": {"cautions": ["In this cell, halving or doubling the Gaussian changes the value at 100 K by 10%."]}}, "dielectric_response": {"method": "Perturbation theory in r²SCAN+rVV10 by our DFT code, on a shifted 2×2×2 mesh, with the ions' part from the harmonic modes at Γ. One soft mode can dominate that part in a cell.", "known_error": "These weren't themselves checked against measurements. In 356 oxide cells both constants were a median 2% above those of a method in VASP, whose static constant erred by about 25% against measured oxides. That one was 1.6 to 1.8 times too high for five of nine films with much La or Zr, and only 0.4 to 0.6 of the four highest measured constants, those of Nb₂O₅, SrTa₂O₆, LaLuO₃ and a bismuth borate.", "electronic_dielectric_constant": 3.16, "static_dielectric_constant": 6.05, "mean_born_charges_e": {"B": 1.99, "N": -2.18, "O": -1.83, "Si": 3.31}}, "notes_on_the_results": {"caution": ["In this cell, as last relaxed in r²SCAN+rVV10 by our DFT code, boron has only two neighbours within 2 Å at 1 of 8 sites. The learned potential's fast quench often leaves such atoms, which a real glass needn't have. In r²SCAN+rVV10, cells with them typically have a harmonic mode at 1,800 to 2,100 cm⁻¹, which cells without them lack."]}, "run_times": ["r²SCAN+rVV10 relaxation, perturbation theory with a field and Allen–Feldman sums in our DFT code (98 atoms): 236 s on 16 vCPUs (AMD EPYC)."]}